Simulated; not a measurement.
{"formula": "HfTiW4", "space_group": "F-43m", "property": "Bader charges", "method": {"name": "r²SCAN, with Bader's analysis of the density", "program": "our DFT code", "known_error": "In our tests on over 100 crystals, our DFT code's and VASP's mean charges of an element differed by 0.01 e in the median, and by about 0.3 e at most, in perchlorates, where our DFT code's match a calculation with all the electrons."}, "notes": ["A Bader charge is not an oxidation state: in a salt it's usually smaller, and in an alloy it also counts how the atoms share the space.", "Our own script averages the atoms' charges, and gives any maximum of the density on a bond between two like atoms of a non-metal or metalloid to those atoms.", "Electrons between the atoms, as in an electride, count as an atom's unless the density has a maximum there.", "The values leave out spin–orbit coupling."], "values": {"mean_charges_e": {"Hf": 1.54, "Ti": 1.42, "W": -0.74}, "mean_basin_volumes_Å3": {"Hf": 14.3, "Ti": 11.1, "W": 20.2}}, "structure": {"cell": {"a": 7.516}, "sites": [["Hf", "4a", 0, 0, 0], ["Ti", "4c", 0.25, 0.25, 0.25], ["W", "16e", 0.6249, 0.6249, 0.6249]], "relaxed_in": "r²SCAN", "starting_structure": "a calculated one from the Materials Project"}, "ground_state": {"method": "r²SCAN", "program": "our DFT code", "energy_above_hull_meV_per_atom": 61, "magnetic_order": "none"}, "run_times": {"this_property": ["Our DFT code, r²SCAN single point with Bader charges (6 atoms, 1,024 k-points): 14 s on 4 vCPUs (AMD EPYC)."]}}